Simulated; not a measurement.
{"series": "Responses to fields and strains: Hf0.5Zr0.5O2 with 2 La on cation sites and 1 anion vacancy, in a cell of 32 formula units, as a (001) film", "what_changes": "the strain", "about": "These values are gathered from the members' own records, and the series may have further members that aren't given here. A pair of members is compared in the methods that have both. The methods disagree on it if two put it in opposite orders, each by more than any stated margin, and it's otherwise too close to tell if one is within that margin. Signs are counted likewise. A percentage is null where the mean size is within the margin. Agreement between methods doesn't show that they're right.", "quantities": [{"quantity": "the polar phase's static permittivity normal to the film", "methods_and_checks": ["DFT, for one domain at 0 K, from structures that the learned potential PET-MAD proposed. Each functional has its own relaxations. Against measurements, the static permittivity of stress-free cells in r²SCAN+rVV10 had errors of −31 to +145% (8 values) in HfO2 and its alloys and −11 to +27% (6 values) in ZrO2 and its alloys."], "members": [{"member": "-3%", "r²SCAN+rVV10": 25.3, "r²SCAN": 25.6, "PBEsol": 26.2, "LDA": 25.9}, {"member": "-2%", "r²SCAN+rVV10": 32.9, "r²SCAN": 27.7, "PBEsol": 27.1, "LDA": 26.0}, {"member": "-1%", "r²SCAN+rVV10": 25.6, "r²SCAN": 26.1, "PBEsol": 26.3, "LDA": 25.0}, {"member": "0%", "r²SCAN+rVV10": 25.6, "r²SCAN": 26.4, "PBEsol": 26.5, "LDA": 25.0}, {"member": "1%", "r²SCAN+rVV10": 26.3, "r²SCAN": 27.4, "PBEsol": 27.3, "LDA": 25.4}, {"member": "2%", "r²SCAN+rVV10": 27.5, "r²SCAN": 29.2, "PBEsol": 28.6, "LDA": 26.3}, {"member": "3%", "r²SCAN+rVV10": 30.1, "PBEsol": 31.5, "LDA": 27.8}], "agreement": {"margin": 0.3, "all methods": {"on_each_member's_sign": {"agree": 7, "disagree": 0}, "on_each_pair's_order": {"agree": 13, "disagree": 5, "too_close_to_tell": 3}}, "PBEsol against r²SCAN+rVV10": {"on_each_member's_sign": {"agree": 7, "disagree": 0}, "on_each_pair's_order": {"agree": 15, "disagree": 2, "too_close_to_tell": 4}, "mean_difference": 0.0286, "mean_absolute_difference_as_percent_of_the_mean_size": 6.1, "mean_absolute_difference_in_changes_between_members_as_percent_of_their_mean_size": 66.8}, "LDA against r²SCAN+rVV10": {"on_each_member's_sign": {"agree": 7, "disagree": 0}, "on_each_pair's_order": {"agree": 14, "disagree": 2, "too_close_to_tell": 5}, "mean_difference": -1.7, "mean_absolute_difference_as_percent_of_the_mean_size": 6.8, "mean_absolute_difference_in_changes_between_members_as_percent_of_their_mean_size": 78.6}, "r²SCAN against r²SCAN+rVV10": {"on_each_member's_sign": {"agree": 6, "disagree": 0}, "on_each_pair's_order": {"agree": 10, "disagree": 1, "too_close_to_tell": 4}, "mean_difference": -0.133, "mean_absolute_difference_as_percent_of_the_mean_size": 5.9, "mean_absolute_difference_in_changes_between_members_as_percent_of_their_mean_size": 83.8}}}, {"quantity": "the polar phase's e33, in C/m²", "methods_and_checks": ["DFT, for one domain at 0 K, from structures that the learned potential PET-MAD proposed. Each functional has its own relaxations. Signs are for an axis along the polarisation, as counted from the fluorite structure. This quantity wasn't checked against measurements in HfO2 or ZrO2."], "members": [{"member": "-3%", "r²SCAN+rVV10": -0.48, "r²SCAN": -0.22, "PBEsol": -0.42, "LDA": -0.77}, {"member": "-2%", "r²SCAN+rVV10": 0.0, "r²SCAN": -0.63, "PBEsol": -0.92, "LDA": -1.23}, {"member": "-1%", "r²SCAN+rVV10": -1.25, "r²SCAN": -1.08, "PBEsol": -1.2, "LDA": -1.45}, {"member": "0%", "r²SCAN+rVV10": -1.53, "r²SCAN": -1.39, "PBEsol": -1.46, "LDA": -1.66}, {"member": "1%", "r²SCAN+rVV10": -1.81, "r²SCAN": -1.71, "PBEsol": -1.73, "LDA": -1.88}, {"member": "2%", "r²SCAN+rVV10": -2.12, "r²SCAN": -2.15, "PBEsol": -2.05, "LDA": -2.13}, {"member": "3%", "r²SCAN+rVV10": -2.67, "PBEsol": -2.62, "LDA": -2.44}], "agreement": {"margin": 0.015, "all methods": {"on_each_member's_sign": {"agree": 6, "disagree": 0, "too_close_to_tell": 1}, "on_each_pair's_order": {"agree": 20, "disagree": 1}}, "PBEsol against r²SCAN+rVV10": {"on_each_member's_sign": {"agree": 6, "disagree": 0, "too_close_to_tell": 1}, "on_each_pair's_order": {"agree": 20, "disagree": 1}, "mean_difference": -0.0771, "mean_absolute_difference_as_percent_of_the_mean_size": 13.2, "mean_absolute_difference_in_changes_between_members_as_percent_of_their_mean_size": 25.8}, "LDA against r²SCAN+rVV10": {"on_each_member's_sign": {"agree": 6, "disagree": 0, "too_close_to_tell": 1}, "on_each_pair's_order": {"agree": 20, "disagree": 1}, "mean_difference": -0.243, "mean_absolute_difference_as_percent_of_the_mean_size": 21.9, "mean_absolute_difference_in_changes_between_members_as_percent_of_their_mean_size": 42.8}, "r²SCAN against r²SCAN+rVV10": {"on_each_member's_sign": {"agree": 5, "disagree": 0, "too_close_to_tell": 1}, "on_each_pair's_order": {"agree": 14, "disagree": 1}, "mean_difference": 0.00167, "mean_absolute_difference_as_percent_of_the_mean_size": 18.5, "mean_absolute_difference_in_changes_between_members_as_percent_of_their_mean_size": 34.2}}}, {"quantity": "the polar phase's d33 with its plane clamped, in pm/V", "methods_and_checks": ["DFT, for one domain at 0 K, from structures that the learned potential PET-MAD proposed. Each functional has its own relaxations. Signs are for an axis along the polarisation, as counted from the fluorite structure. This quantity wasn't checked against measurements in HfO2 or ZrO2."], "members": [{"member": "-3%", "r²SCAN+rVV10": -1.26, "r²SCAN": -0.59, "PBEsol": -1.15, "LDA": -2.0}, {"member": "-2%", "r²SCAN+rVV10": 0.9, "r²SCAN": -1.74, "PBEsol": -2.58, "LDA": -3.27}, {"member": "-1%", "r²SCAN+rVV10": -3.45, "r²SCAN": -2.96, "PBEsol": -3.41, "LDA": -3.96}, {"member": "0%", "r²SCAN+rVV10": -4.35, "r²SCAN": -3.91, "PBEsol": -4.26, "LDA": -4.7}, {"member": "1%", "r²SCAN+rVV10": -5.33, "r²SCAN": -5.02, "PBEsol": -5.26, "LDA": -5.55}, {"member": "2%", "r²SCAN+rVV10": -6.57, "r²SCAN": -6.76, "PBEsol": -6.55, "LDA": -6.57}, {"member": "3%", "note": "Its own record lists a doubt. The polar phase's softest strain has a modulus of 32 GPa in r²SCAN+rVV10, 26 GPa in PBEsol and 50 GPa in LDA, so the constants d that involve it are uncertain.", "r²SCAN+rVV10": -9.27, "PBEsol": -9.63, "LDA": -7.97}], "agreement": {"margin": 0.05, "all methods": {"on_each_member's_sign": {"agree": 6, "disagree": 1}, "on_each_pair's_order": {"agree": 20, "disagree": 1}}, "PBEsol against r²SCAN+rVV10": {"on_each_member's_sign": {"agree": 6, "disagree": 1}, "on_each_pair's_order": {"agree": 20, "disagree": 1}, "mean_difference": -0.501, "mean_absolute_difference_as_percent_of_the_mean_size": 13.4, "mean_absolute_difference_in_changes_between_members_as_percent_of_their_mean_size": 27.2}, "LDA against r²SCAN+rVV10": {"on_each_member's_sign": {"agree": 6, "disagree": 1}, "on_each_pair's_order": {"agree": 20, "disagree": 1}, "mean_difference": -0.67, "mean_absolute_difference_as_percent_of_the_mean_size": 23.4, "mean_absolute_difference_in_changes_between_members_as_percent_of_their_mean_size": 42.3}, "r²SCAN against r²SCAN+rVV10": {"on_each_member's_sign": {"agree": 5, "disagree": 1}, "on_each_pair's_order": {"agree": 14, "disagree": 1}, "mean_difference": -0.153, "mean_absolute_difference_as_percent_of_the_mean_size": 21.7, "mean_absolute_difference_in_changes_between_members_as_percent_of_their_mean_size": 37.1}}}, {"quantity": "the monoclinic phase's static permittivity normal to the film, with its long axis (when stress-free) along the film's normal and its twofold axis in the film's plane", "methods_and_checks": ["DFT, for one domain at 0 K, from structures that the learned potential PET-MAD proposed. Each functional has its own relaxations. Against measurements, the static permittivity of stress-free cells in r²SCAN+rVV10 had errors of −31 to +145% (8 values) in HfO2 and its alloys and −11 to +27% (6 values) in ZrO2 and its alloys."], "members": [{"member": "-3%", "r²SCAN+rVV10": 16.5, "r²SCAN": 16.5, "PBEsol": 16.8, "LDA": 16.1}, {"member": "-2%", "r²SCAN+rVV10": 16.3, "r²SCAN": 16.5, "PBEsol": 16.7, "LDA": 15.9}, {"member": "-1%", "r²SCAN+rVV10": 16.3, "r²SCAN": 16.6, "PBEsol": 16.8, "LDA": 15.9}, {"member": "0%", "r²SCAN+rVV10": 16.5, "r²SCAN": 16.9, "PBEsol": 17.0, "LDA": 16.1}, {"member": "1%", "r²SCAN+rVV10": 16.8, "r²SCAN": 17.3, "PBEsol": 17.4, "LDA": 16.3}], "agreement": {"margin": 0.2, "all methods": {"on_each_member's_sign": {"agree": 5, "disagree": 0}, "on_each_pair's_order": {"agree": 2, "disagree": 0, "too_close_to_tell": 8}}, "r²SCAN against r²SCAN+rVV10": {"on_each_member's_sign": {"agree": 5, "disagree": 0}, "on_each_pair's_order": {"agree": 4, "disagree": 0, "too_close_to_tell": 6}, "mean_difference": 0.28, "mean_absolute_difference_as_percent_of_the_mean_size": 1.7, "mean_absolute_difference_in_changes_between_members_as_percent_of_their_mean_size": 100.0}, "PBEsol against r²SCAN+rVV10": {"on_each_member's_sign": {"agree": 5, "disagree": 0}, "on_each_pair's_order": {"agree": 4, "disagree": 0, "too_close_to_tell": 6}, "mean_difference": 0.46, "mean_absolute_difference_as_percent_of_the_mean_size": 2.8, "mean_absolute_difference_in_changes_between_members_as_percent_of_their_mean_size": 58.3}, "LDA against r²SCAN+rVV10": {"on_each_member's_sign": {"agree": 5, "disagree": 0}, "on_each_pair's_order": {"agree": 2, "disagree": 0, "too_close_to_tell": 8}, "mean_difference": -0.42, "mean_absolute_difference_as_percent_of_the_mean_size": 2.5, "mean_absolute_difference_in_changes_between_members_as_percent_of_their_mean_size": 16.7}}}, {"quantity": "the tetragonal phase's static permittivity normal to the film, with its fourfold axis in the film's plane", "methods_and_checks": ["DFT, for one domain at 0 K, from structures that the learned potential PET-MAD proposed. Each functional has its own relaxations. Against measurements, the static permittivity of stress-free cells in r²SCAN+rVV10 had errors of −31 to +145% (8 values) in HfO2 and its alloys and −11 to +27% (6 values) in ZrO2 and its alloys."], "members": [{"member": "-2%", "r²SCAN+rVV10": 54.8, "r²SCAN": 67.2, "PBEsol": 57.1, "LDA": 49.7}, {"member": "-1%", "note": "In r²SCAN+rVV10 and PBEsol the tetragonal cell has distorted with the cell's own period, and only 69% of the Hf and Zr that could have eight bonds keep them. That can halve its permittivity. The other methods are in a less distorted form.", "r²SCAN+rVV10": 52.9, "PBEsol": 57.2, "LDA": 57.2}], "agreement": {"margin": 0.5, "all methods": {"on_each_member's_sign": {"agree": 2, "disagree": 0}, "on_each_pair's_order": {"agree": 0, "disagree": 1}}, "PBEsol against r²SCAN+rVV10": {"on_each_member's_sign": {"agree": 2, "disagree": 0}, "on_each_pair's_order": {"agree": 0, "disagree": 0, "too_close_to_tell": 1}, "mean_difference": 3.3, "mean_absolute_difference_as_percent_of_the_mean_size": 6.1, "mean_absolute_difference_in_changes_between_members_as_percent_of_their_mean_size": 105.3}, "LDA against r²SCAN+rVV10": {"on_each_member's_sign": {"agree": 2, "disagree": 0}, "on_each_pair's_order": {"agree": 0, "disagree": 1}, "mean_difference": -0.4, "mean_absolute_difference_as_percent_of_the_mean_size": 8.7, "mean_absolute_difference_in_changes_between_members_as_percent_of_their_mean_size": 494.7}}}, {"quantity": "the monoclinic phase's static permittivity normal to the film, with its long axis (when stress-free) in the film's plane and its twofold axis in the film's plane", "methods_and_checks": ["DFT, for one domain at 0 K, from structures that the learned potential PET-MAD proposed. Each functional has its own relaxations. Against measurements, the static permittivity of stress-free cells in r²SCAN+rVV10 had errors of −31 to +145% (8 values) in HfO2 and its alloys and −11 to +27% (6 values) in ZrO2 and its alloys."], "members": [{"member": "2%", "r²SCAN+rVV10": 23.0, "r²SCAN": 22.9, "PBEsol": 23.4, "LDA": 22.1}, {"member": "3%", "r²SCAN+rVV10": 22.2, "r²SCAN": 22.5, "PBEsol": 22.9, "LDA": 21.9}], "agreement": {"margin": 0.2, "all methods": {"on_each_member's_sign": {"agree": 2, "disagree": 0}, "on_each_pair's_order": {"agree": 0, "disagree": 0, "too_close_to_tell": 1}}, "r²SCAN against r²SCAN+rVV10": {"on_each_member's_sign": {"agree": 2, "disagree": 0}, "on_each_pair's_order": {"agree": 1, "disagree": 0}, "mean_difference": 0.1, "mean_absolute_difference_as_percent_of_the_mean_size": 0.9, "mean_absolute_difference_in_changes_between_members_as_percent_of_their_mean_size": 50.0}, "PBEsol against r²SCAN+rVV10": {"on_each_member's_sign": {"agree": 2, "disagree": 0}, "on_each_pair's_order": {"agree": 1, "disagree": 0}, "mean_difference": 0.55, "mean_absolute_difference_as_percent_of_the_mean_size": 2.4, "mean_absolute_difference_in_changes_between_members_as_percent_of_their_mean_size": 37.5}, "LDA against r²SCAN+rVV10": {"on_each_member's_sign": {"agree": 2, "disagree": 0}, "on_each_pair's_order": {"agree": 0, "disagree": 0, "too_close_to_tell": 1}, "mean_difference": -0.6, "mean_absolute_difference_as_percent_of_the_mean_size": 2.7, "mean_absolute_difference_in_changes_between_members_as_percent_of_their_mean_size": 75.0}}}]}